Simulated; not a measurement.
{"formula": "V3SiC", "space_group": "Cmcm", "property": "surface energy and work function", "of": {"face": "(0 1 0)", "terminations": ["2 Si, with 2 V at 1.12 Å beneath it as cut", "2 V, with V at 0.84 Å beneath it as cut"]}, "method": {"name": "r²SCAN on a slab", "program": "dft", "known_error": "In our r²SCAN tests, work functions were 0.2 eV too low on average and up to 0.7 (37 faces of 16 crystals), and five elements' mean surface energies within 21% of measurement; compounds' are untested."}, "notes": ["The surface stress is rough: in our test on one face of a metal, it went from 0.8 to 1.9 N/m with the mesh and the thickness.", "The cut breaks 38.1 V–Si (2.46 to 2.92 Å) and 16.9 V–V (2.82 Å) bonds per nm², for the two new faces together.", "The slab's two sides differ, so its energy and stress are their means, and any pair of numbers is in the order of the terminations.", "The slab is bare and stoichiometric. A learned potential (PET-OMat) chose its cut and starting positions, from which r²SCAN relaxed it, with its middle held. A reconstruction may have been missed, and no other thickness was tried."], "caution": "The crystal's structure or ground state is in some doubt; see the notes after the results.", "structure": {"cell": {"a": 3.046, "b": 9.691, "c": 7.759}, "sites": [["V", "4c", 0, 0.0475, 0.25], ["V", "8f", 0, 0.3656, 0.0499], ["Si", "4c", 0, 0.7464, 0.25], ["C", "4a", 0, 0, 0]], "relaxed_in": "r²SCAN", "starting_structure": "a calculated one, made by putting other elements into a structure from the Materials Project or the Crystallography Open Database and relaxing it with the learned potential PET-OMat", "slab": {"atoms": 30, "thickness_A": 14.5, "surface_cell": {"a": 3.05, "b": 7.76, "gamma": 90.0}}}, "values": {"mean_surface_energy_J_per_m2": 2.95, "work_function_eV": [4.98, 4.21], "mean_tensile_surface_stress_averaged_over_directions_N_per_m": 2.1, "outer_atoms_move_out_from_slab_middle_A": [{"Si": -0.06}, {"V": -0.11}]}, "ground_state": {"method": "r²SCAN", "program": "dft", "energy_above_hull_meV_per_atom": 26, "magnetic_order": "none"}, "notes_on_the_results": {"notes": ["Another cut of this face gives 2.63 J/m².", "The remaining notes are on the crystal's structure and ground state.", "The crystal lies 26 meV per atom above another structure of this formula, one built by analogy with a form of Ce₃SiC, in space group Pnma."]}, "run_times": {"this_property": ["The learned potential PET-OMat, first guess at the structure, which DFT may not use (10 atoms): 11 s on 4 vCPUs (AMD EPYC).", "The learned potential PET-OMat, screening and relaxations of candidate slabs, 3 runs (at most 112 atoms): from 35 s (1 face) to 3.1 min (14 faces) on 16 vCPUs (Intel Xeon), summing to 4.3 min.", "r²SCAN relaxation in a fixed cell, 4 runs (cell with vacuum): from 33 s (20 atoms, 144 k-points, 5 steps) to 56 s (60 atoms, 30 k-points, 5 steps) on 16 vCPUs (AMD EPYC), summing to 2.9 min.", "r²SCAN single point, 8 runs: from 22 s (10 atoms, 1,890 k-points) to 52 s (60 atoms, 63 k-points, cell with vacuum) on 16 vCPUs (AMD EPYC), summing to 4.3 min.", "Together these used 3.1 vCPU-hours.", "These runs were for 4 cuts of its faces together."]}}